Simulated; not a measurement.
{"formula": "Ti3Mn5P4", "space_group": "Pm", "property": "electric field gradients and quadrupole couplings", "method": {"name": "r²SCAN", "program": "dft", "known_error": "In our tests on 74 crystals, none a known magnet or with a U, 83 quadrupole couplings lay typically 10% from the measured ones, but small ones can be far off, and in four salts with nearly degenerate d orbitals Fe's Mössbauer splittings were mostly 1.6 to 3 times too large."}, "notes": ["The gradients are for atoms at rest. Vzz is the tensor's principal value of largest size. A coupling is the size of eQVzz/h, for the isotope's tabulated quadrupole moment Q (Stone, IAEA, INDC(NDS)-0833, 2021). A site's number counts its element's sites in the structure's order.", "The gradients are those of the magnetic state, whose order, uneven filling of the orbitals or slight distortion can give a site a gradient or an asymmetry that the structure's symmetry forbids. Where it makes a site's atoms differ, the largest is given. An NQR line leaves out the hyperfine field of that order, which would split it.", "The remaining notes are on the crystal's structure and ground state.", "r²SCAN can give a metal moments that are too large, or that the real one lacks, and can choose the wrong order.", "r²SCAN's large moments on Mn made several metals' volumes over 5% too large in our tests."], "caution": "Some of these results are doubtful; see the notes after them.", "structure": {"cell": {"a": 6.128, "b": 3.49, "c": 7.206, "beta": 90.03}, "sites": [["Ti", "1a", 0, 0, 0], ["Ti", "1a", 0.5045, 0, 0.1564], ["Ti", "1b", 0.5782, 0.5, 0.4967], ["Mn", "1a", 0.3982, 0, 0.7667], ["Mn", "1a", 0.9011, 0, 0.3894], ["Mn", "1b", 0.0772, 0.5, 0.6584], ["Mn", "1b", 0.1775, 0.5, 0.2692], ["Mn", "1b", 0.6791, 0.5, 0.8859], ["P", "1a", 0.2804, 0, 0.4613], ["P", "1a", 0.7796, 0, 0.6937], ["P", "1b", 0.3007, 0.5, 0.962], ["P", "1b", 0.7996, 0.5, 0.195]], "relaxed_in": "r²SCAN", "starting_structure": "a guess, made by putting other elements into another crystal's structure, and relaxing or resizing it with learned potentials"}, "values": {"sites": {"Ti1": {"Vzz_1e21_V_per_m2": -1.28, "asymmetry": 0.02, "isotope": "49Ti", "quadrupole_coupling_size_MHz": 7.64, "highest_NQR_line_MHz": 1.64}, "Ti2": {"Vzz_1e21_V_per_m2": -1.43, "asymmetry": 0.42, "isotope": "49Ti", "quadrupole_coupling_size_MHz": 8.56, "highest_NQR_line_MHz": 1.8}, "Ti3": {"Vzz_1e21_V_per_m2": -2.06, "asymmetry": 0.68, "isotope": "49Ti", "quadrupole_coupling_size_MHz": 12.3, "highest_NQR_line_MHz": 2.51}, "Mn1": {"Vzz_1e21_V_per_m2": -1.58, "asymmetry": 0.46, "Vzz_axis": "at 20° to its shortest bond (to P)", "isotope": "55Mn", "quadrupole_coupling_size_MHz": 12.6, "highest_NQR_line_MHz": 3.64}, "Mn2": {"Vzz_1e21_V_per_m2": -3.06, "asymmetry": 0.91, "Vzz_axis": "at 39° to its shortest bond (to P)", "isotope": "55Mn", "quadrupole_coupling_size_MHz": 24.4, "highest_NQR_line_MHz": 6.55}, "Mn3": {"Vzz_1e21_V_per_m2": -1.12, "asymmetry": 0.19, "Vzz_axis": "towards a neighbouring P", "isotope": "55Mn", "quadrupole_coupling_size_MHz": 8.92, "highest_NQR_line_MHz": 2.66}, "Mn4": {"Vzz_1e21_V_per_m2": 1.93, "asymmetry": 0.31, "Vzz_axis": "at 51° to its shortest bond (to P)", "isotope": "55Mn", "quadrupole_coupling_size_MHz": 15.4, "highest_NQR_line_MHz": 4.54}, "Mn5": {"Vzz_1e21_V_per_m2": -2.1, "asymmetry": 0.49, "Vzz_axis": "at 75° to its shortest bond (to P)", "isotope": "55Mn", "quadrupole_coupling_size_MHz": 16.7, "highest_NQR_line_MHz": 4.81}, "P1": {"Vzz_1e21_V_per_m2": 1.76, "asymmetry": 0.34}, "P2": {"Vzz_1e21_V_per_m2": 1.98, "asymmetry": 0.75}, "P3": {"Vzz_1e21_V_per_m2": 1.75, "asymmetry": 0.76}, "P4": {"Vzz_1e21_V_per_m2": -0.89, "asymmetry": 0.4}}}, "ground_state": {"method": "r²SCAN", "program": "dft", "energy_above_hull_meV_per_atom": 14, "magnetic_order": "ferrimagnetic", "kind_of_order_is_decided_in_this_method": false}, "notes_on_the_results": {"notes": ["By Löwdin's projections, Mn2's d orbitals hold 6.00 electrons, and dxy + dx²−y² − (dxz + dyz)/2 − dz² is −0.08, with z along the axis of Vzz; Mn4's d orbitals hold 5.95 electrons, and dxy + dx²−y² − (dxz + dyz)/2 − dz² is +0.07, with z along the axis of Vzz; Mn5's d orbitals hold 5.98 electrons, and dxy + dx²−y² − (dxz + dyz)/2 − dz² is −0.05, with z along the axis of Vzz. These counts move charge from anions to cations, so they compare only between sites with like neighbours, and to about 0.03 electron. A positive imbalance makes Vzz more positive, but uneven p orbitals, which aren't counted, often outweigh it.", "At Ti1, Ti2, Ti3, P1, P2, P3 and P4, a coarser mesh of k-points may change the gradient by up to a quarter, or by 0.04 × 10²¹ V/m² where it is small.", "Where the asymmetry is near 1, Vzz's sign and axis say little.", "The remaining notes are on the crystal's structure and ground state.", "The magnetic order is undecided, since the lowest states are too close to rank with confidence."]}, "run_times": {"this_property": ["r²SCAN single point with electric field gradients, 2 runs (12 atoms, spin-polarised): 1.7 min (560 k-points) and 3.9 min (1,200 k-points) on 16 vCPUs (AMD EPYC).", "r²SCAN single point (12 atoms, 560 k-points, spin-polarised): 1.9 min on 16 vCPUs (AMD EPYC).", "Together these used 2.0 vCPU-hours."]}}